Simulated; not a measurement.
{"material": "amorphous Ta₁O₂.₁₄N₀.₂₄ on monolayer MoS₂", "family": "amorphous insulators on monolayer channels", "design": {"channel": "MoS2", "host": "Ta", "guest": null, "share": 0.3, "nitrogen": 0.1}, "what": "one periodic stack of amorphous Ta₁O₂.₁₄N₀.₂₄ and monolayer MoS₂, with two interfaces", "formula": "Mo12Ta32H8N8O72S24", "method": "A stack is periodic, with one perfect trigonal prismatic sheet of 12 formula units between the two faces of a film of the insulator. The film was melted and quenched alone by the learned potential PET-MAD, with every mass set to 25 u, and four hydrogens on each face, which extra anions balance (two H₂O in an oxide). Restraints kept it within 21 Å, the anions apart, and each hydrogen on an anion near its face. That potential, with D3's dispersion, laid the sheet on the film and set the stack's height. Then r²SCAN+rVV10 relaxed its atoms for up to about eight steps at Γ, and r²SCAN at one other k-point lined up the sheet and the film's middle by the potentials at their atoms. The insulator's edges are medians over 6 cells of the glass alone, which PET-MAD quenched and r²SCAN relaxed. They are from PBE0 with 1/ε∞ of exact exchange, in one snapshot of PET-MAD's zero-point and 300 K vibrations. The sheet is cut from the 2H crystal, as r²SCAN+rVV10 relaxes that. Its edges are the free sheet's in HSE06, each moved as spin–orbit coupling moves r²SCAN's. The code is our DFT code, but for the crystal, the spin–orbit shifts and the glass's ε∞, which are VASP's.", "check_against_measurements": {"summary": "This method failed its check, against 20 barriers for holes by photoemission on MoS₂ and WS₂ of one or more layers. A change of insulator was 1.31 eV off (root mean square), where 0.5 was allowed and predicting no change gives 1.28. The values were 1.0 eV off, and the worst, one each of TiO₂ and ZnO, 2.5 eV. Three changes of channel on silica were 0.95 eV off, against 0.57. Six conduction edges by internal photoemission were from 0.4 eV too low to 1.4 eV too high. These figures are from before hydrogen was tethered to the anions in the melt. The channel's gap, which the barrier for electrons subtracts, is unchecked, as are the density, the permittivity and the bonds.", "properties": {}}, "caveats": ["The barriers rest on the dipoles of the film's faces, which the potential and the assumed amount of hydrogen set, and the standard errors leave that out. The potential feels no long-range field, and nothing keeps a film unpolarised. So a stack's barriers are for the film's middle, between faces whose own can differ by 2 eV. An insulator that is grown on a sheet may meet it quite differently, and its screening of the sheet's gap isn't included.", "A stack has a gap if r²SCAN gives it over 0.3 eV at its one k-point. The others are averaged in, and the mean is unsound if they are the majority.", "By our own rule, a cell is partly crystallised if its cations' strongest Bragg peak is over half a perfect crystal's. Glassy ones have 0.15 to 0.4 of it, and some lie between.", "The hybrid's gaps of these glasses can miss those of real films by about 2 eV either way. Silica's is 9.9 eV against a measured 8.9 (Afanas'ev and Stesmans, 2000).", "The quick quench leaves defects in some films, such as molecules of water, or silicon with under four anions."], "this_stack": {"electron_barrier_ev": 0.73, "hole_barrier_ev": 1.963, "r2scan_gap_at_one_k_point_ev": 1.548}, "mean_of_all_stacks": {"electron_barrier_ev": 0.907, "hole_barrier_ev": 1.786, "percent_with_a_gap": 100.0}, "partly_crystallised": false, "strongest_bragg_peak_of_the_cations": 0.221, "closest_pair_across_without_hydrogen": {"atoms": "S–O", "angstrom": 2.98}, "hydrogens_on_no_anion": 0, "oxygens_with_two_or_more_hydrogens": 1, "quench_ps": 14.4, "structure_from_learned_potential": {"lattice_angstrom": [[11.0, 0.0, 0.0], [-5.5, 9.526, 0.0], [0.0, 0.0, 27.105]], "sites_fractional": [["Mo", 0.1741, 0.6425, 0.0643], ["S", 0.8417, 0.3094, 0.0069], ["S", 0.8408, 0.3095, 0.1215], ["Mo", 0.3405, 0.9755, 0.0642], ["S", 0.0081, 0.6419, 0.0066], ["S", 0.0074, 0.6426, 0.1214], ["Mo", 0.1741, 0.1425, 0.0644], ["S", 0.8408, 0.8096, 0.0064], ["S", 0.8413, 0.8085, 0.1203], ["Mo", 0.3402, 0.4762, 0.0643], ["S", 0.0084, 0.1437, 0.007], ["S", 0.0074, 0.1428, 0.1217], ["Mo", 0.5072, 0.8102, 0.0641], ["S", 0.174, 0.476, 0.0068], ["S", 0.174, 0.4767, 0.1219], ["Mo", 0.5071, 0.3083, 0.0644], ["S", 0.175, 0.9771, 0.0067], ["S", 0.174, 0.9758, 0.1214], ["Mo", 0.6736, 0.6424, 0.0638], ["S", 0.3405, 0.3088, 0.0074], ["S", 0.3407, 0.3097, 0.1217], ["Mo", 0.8407, 0.9764, 0.064], ["S", 0.5064, 0.6433, 0.0069], ["S", 0.508, 0.6439, 0.1214], ["Mo", 0.6746, 0.1429, 0.064], ["S", 0.3405, 0.8094, 0.0069], ["S", 0.3407, 0.8098, 0.1216], ["Mo", 0.8419, 0.4756, 0.0641], ["S", 0.5072, 0.1419, 0.0069], ["S", 0.5075, 0.1421, 0.1215], ["Mo", 0.0083, 0.8087, 0.0636], ["S", 0.6746, 0.475, 0.0073], ["S", 0.6744, 0.4761, 0.1211], ["Mo", 0.0078, 0.3099, 0.0643], ["S", 0.6741, 0.9764, 0.0067], ["S", 0.6741, 0.9767, 0.1214], ["O", 0.6362, 0.0336, 0.5492], ["O", 0.2253, 0.9205, 0.651], ["Ta", 0.9901, 0.2176, 0.6785], ["O", 0.7825, 0.5262, 0.5182], ["Ta", 0.8595, 0.7897, 0.2563], ["Ta", 0.4731, 0.8436, 0.5592], ["Ta", 0.3088, 0.3137, 0.666], ["O", 0.7178, 0.6144, 0.2292], ["O", 0.5183, 0.5949, 0.3637], ["O", 0.5406, 0.8046, 0.5024], ["O", 0.7365, 0.7824, 0.4264], ["N", 0.4366, 0.4895, 0.6287], ["Ta", 0.5572, 0.1469, 0.7078], ["O", 0.1934, 0.3201, 0.5303], ["O", 0.2187, 0.1865, 0.4549], ["Ta", 0.9404, 0.4601, 0.4999], ["O", 0.1645, 0.0105, 0.7793], ["O", 0.8005, 0.9873, 0.345], ["O", 0.5065, 0.4253, 0.5381], ["O", 0.6805, 0.1648, 0.3644], ["O", 0.6491, 0.3592, 0.677], ["Ta", 0.1353, 0.7594, 0.5989], ["O", 0.3769, 0.0317, 0.3629], ["O", 0.1449, 0.1874, 0.7103], ["O", 0.1581, 0.2675, 0.8064], ["O", 0.171, 0.0957, 0.3649], ["O", 0.5907, 0.1181, 0.6412], ["O", 0.8593, 0.0689, 0.7214], ["Ta", 0.6123, 0.3773, 0.4812], ["Ta", 0.7759, 0.3584, 0.3788], ["N", 0.366, 0.5428, 0.4638], ["Ta", 0.0963, 0.5825, 0.6996], ["N", 0.9531, 0.4406, 0.3486], ["O", 0.9855, 0.8234, 0.5994], ["O", 0.7263, 0.612, 0.7076], ["N", 0.0307, 0.637, 0.549], ["Ta", 0.0617, 0.7502, 0.4276], ["O", 0.6588, 0.504, 0.7904], ["O", 0.0574, 0.2588, 0.3044], ["Ta", 0.3837, 0.6284, 0.6467], ["O", 0.0106, 0.7796, 0.2303], ["O", 0.2009, 0.7583, 0.7348], ["O", 0.4038, 0.2723, 0.8253], ["Ta", 0.7243, 0.1887, 0.589], ["O", 0.7871, 0.8883, 0.2191], ["Ta", 0.7002, 0.6061, 0.3757], ["N", 0.4098, 0.3943, 0.7291], ["O", 0.5167, 0.9194, 0.3149], ["Ta", 0.879, 0.715, 0.539], ["O", 0.0835, 0.6108, 0.456], ["O", 0.2726, 0.6548, 0.3399], ["O", 0.8785, 0.3433, 0.5581], ["Ta", 0.64, 0.9779, 0.3706], ["O", 0.2127, 0.6568, 0.6351], ["O", 0.6819, 0.2666, 0.7588], ["O", 0.7485, 0.7763, 0.5357], ["O", 0.9372, 0.5438, 0.7471], ["Ta", 0.4768, 0.4485, 0.8657], ["O", 0.1412, 0.5157, 0.2555], ["O", 0.7395, 0.5886, 0.6106], ["Ta", 0.3609, 0.4822, 0.5261], ["O", 0.5703, 0.9827, 0.7259], ["O", 0.1411, 0.7875, 0.3657], ["O", 0.2532, 0.8511, 0.2671], ["O", 0.7905, 0.7224, 0.3208], ["O", 0.5671, 0.3314, 0.9007], ["Ta", 0.7453, 0.4557, 0.7397], ["N", 0.6679, 0.4317, 0.3521], ["O", 0.5124, 0.8242, 0.6265], ["O", 0.459, 0.563, 0.814], ["Ta", 0.0099, 0.0966, 0.3394], ["Ta", 0.1147, 0.454, 0.3225], ["O", 0.9936, 0.1607, 0.4066], ["Ta", 0.319, 0.8542, 0.3265], ["O", 0.517, 0.6929, 0.7024], ["O", 0.1457, 0.3022, 0.633], ["Ta", 0.7341, 0.8871, 0.4769], ["O", 0.4004, 0.2387, 0.6304], ["O", 0.9929, 0.6403, 0.657], ["O", 0.3622, 0.63, 0.568], ["O", 0.9872, 0.9709, 0.2888], ["Ta", 0.2716, 0.2073, 0.7746], ["O", 0.9194, 0.0416, 0.4992], ["O", 0.6342, 0.5939, 0.9], ["Ta", 0.0629, 0.2049, 0.4707], ["Ta", 0.5486, 0.5779, 0.7545], ["O", 0.7695, 0.8499, 0.6601], ["Ta", 0.5726, 0.408, 0.6068], ["O", 0.2217, 0.9336, 0.4487], ["O", 0.001, 0.86, 0.705], ["O", 0.6022, 0.5014, 0.4422], ["O", 0.6881, 0.7995, 0.7689], ["O", 0.7014, 0.0132, 0.4403], ["O", 0.9778, 0.8083, 0.4842], ["O", 0.3295, 0.4086, 0.9005], ["O", 0.8761, 0.6441, 0.4065], ["O", 0.4735, 0.2102, 0.4508], ["O", 0.0203, 0.3554, 0.4774], ["O", 0.2506, 0.5395, 0.7004], ["Ta", 0.3786, 0.6079, 0.3956], ["N", 0.3776, 0.1118, 0.7242], ["Ta", 0.8601, 0.7469, 0.6602], ["O", 0.2214, 0.431, 0.3752], ["Ta", 0.6857, 0.899, 0.7162], ["O", 0.8531, 0.1557, 0.628], ["Ta", 0.1978, 0.9253, 0.7185], ["Ta", 0.3021, 0.0961, 0.4133], ["O", 0.9815, 0.3725, 0.6985], ["N", 0.776, 0.3681, 0.4531], ["O", 0.4733, 0.8095, 0.4005], ["O", 0.6233, 0.2925, 0.5688], ["O", 0.3136, 0.8592, 0.5593], ["H", 0.1812, 0.6102, 0.2431], ["H", 0.1091, 0.8167, 0.243], ["H", 0.6518, 0.5248, 0.2427], ["H", 0.83, 0.9877, 0.2242], ["H", 0.1754, 0.3086, 0.8391], ["H", 0.5133, 0.2302, 0.9022], ["H", 0.6127, 0.3678, 0.9325], ["H", 0.6328, 0.653, 0.9259]]}, "structure_after_r2scan": {"lattice_angstrom": [[11.0, 0.0, 0.0], [-5.5, 9.526, 0.0], [0.0, 0.0, 27.105]], "sites_fractional": [["Mo", 0.1698, 0.5997, 0.0666], ["S", 0.8372, 0.2672, 0.0089], ["S", 0.8364, 0.2662, 0.1242], ["Mo", 0.3362, 0.9331, 0.0665], ["S", 0.0034, 0.5994, 0.0089], ["S", 0.0036, 0.6004, 0.1244], ["Mo", 0.1698, 0.0997, 0.0667], ["S", 0.8364, 0.7668, 0.0088], ["S", 0.8373, 0.767, 0.1233], ["Mo", 0.3366, 0.4332, 0.0665], ["S", 0.0035, 0.1002, 0.009], ["S", 0.0028, 0.1001, 0.124], ["Mo", 0.503, 0.7669, 0.0665], ["S", 0.1703, 0.4334, 0.0089], ["S", 0.1701, 0.4332, 0.1242], ["Mo", 0.5026, 0.2661, 0.0669], ["S", 0.17, 0.9334, 0.0089], ["S", 0.1697, 0.9328, 0.1242], ["Mo", 0.6698, 0.6003, 0.0666], ["S", 0.3365, 0.2663, 0.0092], ["S", 0.3362, 0.2664, 0.1245], ["Mo", 0.8361, 0.9335, 0.0664], ["S", 0.503, 0.6002, 0.0091], ["S", 0.5034, 0.6005, 0.1243], ["Mo", 0.6697, 0.1002, 0.0661], ["S", 0.3361, 0.7664, 0.009], ["S", 0.3363, 0.7666, 0.1243], ["Mo", 0.8375, 0.4334, 0.0668], ["S", 0.5026, 0.1001, 0.0088], ["S", 0.5031, 0.0994, 0.1242], ["Mo", 0.0036, 0.7664, 0.0663], ["S", 0.6703, 0.4328, 0.0097], ["S", 0.6701, 0.4335, 0.1243], ["Mo", 0.0035, 0.267, 0.0665], ["S", 0.6695, 0.9332, 0.0087], ["S", 0.669, 0.9339, 0.1237], ["O", 0.6398, 0.0432, 0.5482], ["O", 0.2251, 0.9332, 0.6512], ["Ta", 0.9903, 0.2274, 0.6768], ["O", 0.7862, 0.541, 0.5177], ["Ta", 0.8619, 0.8041, 0.2547], ["Ta", 0.4736, 0.8552, 0.5594], ["Ta", 0.3109, 0.3234, 0.6664], ["O", 0.7168, 0.6316, 0.2269], ["O", 0.5118, 0.6051, 0.3648], ["O", 0.5367, 0.8109, 0.5025], ["O", 0.7337, 0.8038, 0.426], ["N", 0.4397, 0.5011, 0.6293], ["Ta", 0.5561, 0.1577, 0.7057], ["O", 0.1938, 0.3352, 0.5304], ["O", 0.2186, 0.2016, 0.4546], ["Ta", 0.9437, 0.4783, 0.4987], ["O", 0.1657, 0.0223, 0.7791], ["O", 0.7993, 0.0027, 0.3462], ["O", 0.508, 0.4424, 0.5369], ["O", 0.6803, 0.1796, 0.3627], ["O", 0.6515, 0.3705, 0.6762], ["Ta", 0.1363, 0.7716, 0.599], ["O", 0.3775, 0.0465, 0.3615], ["O", 0.1477, 0.2021, 0.7112], ["O", 0.1673, 0.2836, 0.809], ["O", 0.1757, 0.1216, 0.3634], ["O", 0.5892, 0.1307, 0.6386], ["O", 0.8586, 0.0756, 0.7192], ["Ta", 0.6155, 0.3958, 0.4794], ["Ta", 0.775, 0.3719, 0.3777], ["N", 0.3569, 0.5549, 0.4625], ["Ta", 0.0967, 0.594, 0.7002], ["N", 0.9538, 0.4585, 0.3484], ["O", 0.9858, 0.8347, 0.5993], ["O", 0.7285, 0.6221, 0.7082], ["N", 0.0324, 0.6486, 0.5496], ["Ta", 0.0631, 0.7694, 0.4261], ["O", 0.6608, 0.5113, 0.7904], ["O", 0.0506, 0.2701, 0.3017], ["Ta", 0.3835, 0.6392, 0.6468], ["O", 0.0126, 0.7914, 0.2307], ["O", 0.2012, 0.7705, 0.7351], ["O", 0.4097, 0.2771, 0.8246], ["Ta", 0.7246, 0.2021, 0.5868], ["O", 0.8115, 0.9143, 0.2141], ["Ta", 0.6977, 0.622, 0.3744], ["N", 0.4111, 0.4066, 0.7297], ["O", 0.5192, 0.9325, 0.3134], ["Ta", 0.878, 0.73, 0.5385], ["O", 0.0836, 0.6292, 0.4548], ["O", 0.2722, 0.6668, 0.3361], ["O", 0.8779, 0.3561, 0.5565], ["Ta", 0.6376, 0.9922, 0.3705], ["O", 0.2105, 0.6666, 0.6358], ["O", 0.6791, 0.2736, 0.7575], ["O", 0.7498, 0.7927, 0.5354], ["O", 0.9386, 0.5505, 0.7475], ["Ta", 0.493, 0.4527, 0.8661], ["O", 0.127, 0.5303, 0.2535], ["O", 0.7401, 0.5996, 0.6099], ["Ta", 0.3598, 0.4969, 0.5248], ["O", 0.5693, 0.993, 0.7231], ["O", 0.145, 0.7998, 0.3648], ["O", 0.2567, 0.8682, 0.2661], ["O", 0.7758, 0.7342, 0.3184], ["O", 0.5718, 0.3239, 0.9003], ["Ta", 0.7467, 0.4634, 0.7393], ["N", 0.6678, 0.4476, 0.3523], ["O", 0.5123, 0.835, 0.6272], ["O", 0.47, 0.5718, 0.8165], ["Ta", 0.0084, 0.1125, 0.3387], ["Ta", 0.1104, 0.4671, 0.3197], ["O", 0.9929, 0.1766, 0.4061], ["Ta", 0.3217, 0.8683, 0.3253], ["O", 0.5166, 0.7002, 0.7023], ["O", 0.1481, 0.3121, 0.6328], ["Ta", 0.7319, 0.906, 0.477], ["O", 0.403, 0.2514, 0.6292], ["O", 0.9917, 0.6515, 0.6573], ["O", 0.3617, 0.6413, 0.5691], ["O", 0.9851, 0.9782, 0.2917], ["Ta", 0.2753, 0.2194, 0.7754], ["O", 0.9181, 0.0592, 0.4992], ["O", 0.6571, 0.5932, 0.8986], ["Ta", 0.0637, 0.2211, 0.4699], ["Ta", 0.5533, 0.591, 0.7558], ["O", 0.7671, 0.8566, 0.6584], ["Ta", 0.5711, 0.4206, 0.6043], ["O", 0.2215, 0.9541, 0.446], ["O", 0.9997, 0.8736, 0.7045], ["O", 0.6082, 0.5262, 0.4434], ["O", 0.6864, 0.8108, 0.7679], ["O", 0.692, 0.0283, 0.4412], ["O", 0.9809, 0.8244, 0.4849], ["O", 0.3508, 0.4166, 0.9028], ["O", 0.8789, 0.6741, 0.4037], ["O", 0.4777, 0.2327, 0.4471], ["O", 0.0236, 0.3739, 0.4764], ["O", 0.2518, 0.5526, 0.7012], ["Ta", 0.3712, 0.621, 0.3942], ["N", 0.377, 0.1246, 0.7232], ["Ta", 0.86, 0.7554, 0.6599], ["O", 0.2144, 0.4446, 0.3734], ["Ta", 0.6836, 0.908, 0.7142], ["O", 0.8521, 0.1689, 0.6268], ["Ta", 0.1957, 0.9359, 0.7187], ["Ta", 0.3048, 0.1167, 0.4105], ["O", 0.9841, 0.3829, 0.6969], ["N", 0.7797, 0.3872, 0.4517], ["O", 0.4642, 0.8238, 0.3993], ["O", 0.6213, 0.3045, 0.5661], ["O", 0.3148, 0.8723, 0.5601], ["H", 0.1804, 0.6195, 0.2371], ["H", 0.111, 0.8276, 0.2433], ["H", 0.6321, 0.5546, 0.2399], ["H", 0.8716, 0.0141, 0.2181], ["H", 0.187, 0.3255, 0.8416], ["H", 0.5143, 0.2231, 0.9019], ["H", 0.6196, 0.3586, 0.932], ["H", 0.6615, 0.6449, 0.9279]]}, "definitions": "The barrier for holes is the channel's valence edge less the insulator's, and that for electrons is the insulator's conduction edge less the channel's. By our own rule, the glass's valence edge passes over one filled level for every 20 anions, which in oxides usually puts it 0.2 to 0.7 eV under the highest, and with nitrogen can put it further. Its conduction edge passes over up to as many empty levels that are spread over fewer than ten atoms.", "run_times": ["r²SCAN and HSE06 on the channel in our DFT code, 2 runs (3 to 12 atoms): 8 to 30 s each on 16 vCPUs (AMD EPYC, Intel Xeon).", "melt, quench and vibrations of the glass with PET-MAD, 6 runs (98 atoms): 808 to 2,066 s each on 4 vCPUs (AMD EPYC, Intel Xeon).", "r²SCAN relaxation of the glass in our DFT code, 6 runs (98 atoms): 106 to 384 s each on 16 vCPUs (AMD EPYC).", "levels of the glass in our DFT code, once with HSE06 and twice with dielectric-dependent PBE0, 6 runs (98 atoms): 179 to 394 s each on 16 vCPUs (AMD EPYC).", "melt and quench of the film with PET-MAD, 16 runs (120 atoms): 1,098 to 4,220 s each on 4 vCPUs (AMD EPYC, Intel Xeon).", "relaxation of the sheet on the film with PET-MAD and D3, 16 runs (156 atoms): 363 to 611 s each on 4 vCPUs (AMD EPYC, Intel Xeon).", "r²SCAN+rVV10 relaxation of the stack in our DFT code, 16 runs (156 atoms): 63 to 130 s each on 16 vCPUs (AMD EPYC, Intel Xeon)."]}